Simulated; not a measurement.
{"series": "Loss of OtBu from W(OtBu)Z5 as a radical, in the gas", "what_changes": "the ligand Z, which stays", "about": "These values are gathered from the members' own records, and the series may have further members that aren't given here. A pair of members is compared in the methods that have both. The methods disagree on it if two put it in opposite orders, each by more than any stated margin, and it's otherwise too close to tell if one is within that margin. Signs are counted likewise. A percentage is null where the mean size is within the margin. Agreement between methods doesn't show that they're right.", "quantities": [{"quantity": "the reaction's enthalpy at 298 K, in kJ/mol", "methods_and_checks": ["Single points, in Gaussian bases, on PBE0-D3(BJ) structures, with shared vibrational and spin–orbit terms. CCSD(T) is in a triple-zeta basis, with MP2's correction to quadruple zeta. A member may never have been made. The check that follows covers only the members that are marked as within it. On 30 measured transition metals' bond enthalpies (nearly all to F, Cl or methyl, and none of them to Zr or Hf), ωB97M-V is off by a mean of 18 kJ/mol (4.8%), and passes the marks that were set beforehand."]}, {"quantity": "the length of the bond that breaks, in Å", "methods_and_checks": ["Relaxed in PBE0-D3(BJ), in the DFT code. On 33 measured gas-phase bond lengths, PBE0-D3(BJ) is off by a mean of 0.009 Å (0.5%), and passes the marks that were set beforehand."], "members": [{"member": "WF5(OtBu) (Z = F)", "PBE0-D3(BJ)": 1.795}, {"member": "WCl5(OtBu) (Z = Cl)", "PBE0-D3(BJ)": 1.788}, {"member": "W(OtBu)6 (Z = OtBu, tert-butoxo)", "PBE0-D3(BJ)": 1.901}]}]}